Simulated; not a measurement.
{"formula": "BaScPt2Zn", "space_group": "I-4m2", "property": "electric field gradients and quadrupole couplings", "method": {"name": "r²SCAN", "program": "dft", "known_error": "These runs use's own PAW data, which differ from the ground state's."}, "notes": ["The gradients are for atoms at rest. Vzz is the tensor's principal value of largest size. A coupling is the size of eQVzz/h, for the isotope's tabulated quadrupole moment Q (Stone, IAEA, INDC(NDS)-0833, 2021).", "Spin–orbit coupling is left out, which can move the gradients at and beside Pt. In our tests it moved some heavy elements' by next to nothing, and Bi's in Bi₂Se₃ by over half.", "We haven't compared a gradient at Pt with measurement, so the known error doesn't cover it."], "caution": "Some of these results are doubtful; see the notes after them.", "structure": {"cell": {"a": 4.304, "c": 12.024}, "sites": [["Ba", "2a", 0, 0, 0], ["Sc", "2c", 0, 0.5, 0.25], ["Pt", "4e", 0, 0, 0.3828], ["Zn", "2d", 0, 0.5, 0.75]], "relaxed_in": "r²SCAN", "starting_structure": "a calculated one from the Alexandria database"}, "values": {"sites": {"Ba": {"Vzz_1e21_V_per_m2": 7.4, "asymmetry": 0.0, "isotope": "137Ba", "quadrupole_coupling_size_MHz": 42.2, "highest_NQR_line_MHz": 21.1}, "Sc": {"Vzz_1e21_V_per_m2": 2.1, "asymmetry": 0.0, "isotope": "45Sc", "quadrupole_coupling_size_MHz": 11.2, "highest_NQR_line_MHz": 2.39}, "Pt": {"Vzz_1e21_V_per_m2": 24.7, "asymmetry": 0.86, "Vzz_axis": "at right angles to c"}, "Zn": {"Vzz_1e21_V_per_m2": 1.44, "asymmetry": 0.0, "isotope": "67Zn", "quadrupole_coupling_size_MHz": 4.25, "highest_NQR_line_MHz": 1.27}}}, "ground_state": {"method": "r²SCAN", "program": "dft", "energy_above_hull_meV_per_atom": 60, "magnetic_order": "none"}, "notes_on_the_results": {"notes": ["By Löwdin's projections in the DFT code, Pt's d orbitals hold 9.16 electrons, and dxy + dx²−y² − (dxz + dyz)/2 − dz² is +0.04, with z along the axis of Vzz. These counts move charge from anions to cations, so they compare only between sites with like neighbours, and to about 0.03 electron. A positive imbalance makes Vzz more positive, but uneven p orbitals, which aren't counted, often outweigh it.", "The gradient at Pt is what is left of large parts that cancel.", "At Ba, Sc and Zn, a coarser mesh of k-points may change the gradient by up to a quarter, or by 0.04 × 10²¹ V/m² where it is small.", "Where the asymmetry is near 1, Vzz's sign and axis say little."]}, "run_times": {"this_property": ["r²SCAN single point with electric field gradients (5 atoms, 4,000 k-points): 87 s on 4 vCPUs (Intel Xeon).", "r²SCAN single point with electric field gradients on a coarser k-mesh as a check (5 atoms, 1,728 k-points): 21 s on 4 vCPUs (Intel Xeon).", "r²SCAN single point (5 atoms, 800 k-points): 18 s on 4 vCPUs (AMD EPYC).", "Together these used 8.4 vCPU-minutes."]}}